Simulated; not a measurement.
{"formula": "LaRu4P12", "space_group": "Im-3", "property": "relaxed structure and ground state", "method": {"name": "SCAN", "program": "VASP 6.6.1", "in_general": "The crystal is relaxed with density functional theory in VASP, a plane-wave PAW code, using SCAN, a meta-GGA functional, with spin. DFT starts from a learned potential's guess (PET-MAD or PET-OMat) where that lies near the starting structure, and from the starting structure too where the guess goes far. A few collinear magnetic orders are tried wherever a moment survives, and the relaxation keeps the starting symmetry unless such an order lowers it. All this is at 0 K, for perfectly ordered crystals, without zero-point energy, spin–orbit coupling, a Hubbard U or long-range dispersion forces. VASP gives the energies, forces and stresses, and our own optimiser moves the atoms and the cell, with the stress corrected for the finite cutoff."}, "values": {"volume_Å3_per_atom": 15.36, "density_g_per_cm3": 5.82, "formation_energy_eV_per_atom": -0.764, "band_gap_eV": 0.0, "magnetic_order": "none"}, "structure": {"cell": {"a": 8.053}, "sites": [["La", "2a", 0, 0, 0], ["Ru", "8c", 0.25, 0.25, 0.25], ["P", "24g", 0, 0.1439, 0.3589]], "relaxed_in": "SCAN", "starting_structure": "a calculated one from the Materials Project", "before_relaxation": {"space_group": "Im-3", "cell": {"a": 8.08}, "sites": [["La", "2a", 0, 0, 0], ["Ru", "8c", 0.25, 0.25, 0.25], ["P", "24g", 0, 0.1437, 0.3586]]}}, "notes_on_the_results": {"notes": ["Relaxed LaRu₄P₁₂: space group Im-3, 17 atoms in the primitive cell, 15.36 Å³ per atom, 5.82 g/cm³", "Neighbours: La has 12 P at 3.11 Å and 8 Ru at 3.49 Å. Ru has 6 P at 2.36 Å and 2 La at 3.49 Å [RuP₆ octahedron, angles 82 to 98°]. P has 2 P at 2.27 and 2.32 Å, 2 Ru at 2.36 Å and 1 La at 3.11 Å.", "Formation energy: −0.764 eV per atom, from double hcp La (space group P6_3/mmc), hcp Ru (space group P6_3/mmc) and black P (space group Cmce; measured enthalpies usually start from red P or else from white P, which lies higher).", "Magnetism: no moments survive from a start with parallel spins.", "Band gap (SCAN): none, so it is a metal. The density of states at the Fermi level, averaged over about 0.1 eV, is 0.26 per eV per atom."]}, "run_times": {"this_calculation": ["VASP, SCAN single point, 2 runs (17 atoms): 3.1 min (3×3×3 k-mesh, spin-polarised, light settings) and 6.0 min (6×6×6 k-mesh) on 4 vCPUs (AMD EPYC).", "The learned potential PET-OMat, finite-difference Hessian to precondition DFT's relaxation (17 atoms): 7 s on 4 vCPUs (AMD EPYC).", "VASP, SCAN relaxation (17 atoms, 5×5×5 k-mesh, 3 steps): 3.6 min on 16 vCPUs (AMD EPYC).", "VASP, SCAN single point with band energies (17 atoms, 6×6×6 k-mesh, bands at 35 k-points): 3.6 min on 16 vCPUs (Intel Xeon).", "Together these used 2.5 vCPU-hours."]}}